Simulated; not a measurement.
{"formula": "Ca5LaPt6", "space_group": "Cmmm", "property": "relaxed structure and formation energy", "method": {"name": "r²SCAN", "program": "our DFT code", "known_error": "On alloys and other crystals with few anions or none in our tests, it missed measured formation enthalpies by 0.05 eV per atom and volumes by 1.5% on average. Its competing phases and elements may have used any of our builds. Put on one zero, their energies agreed within 0.13 meV per atom in nine of ten, but about one magnetic run in fifty ended in another state."}, "notes": ["A learned potential took the relaxation's first steps, and DFT finished it. No distortion of lower symmetry was looked for, except any that an order of spins or orbitals brings, so the crystal may be unstable against one.", "The values with spin–orbit coupling rest on a further run, with no atom moved. All the others leave it out. In our tests on six compounds, our DFT code and VASP differed by 0.01 eV per atom on average in the coupling's effect on the formation energy.", "The hull is built from a list of measured and predicted phases of these elements, in the same method. Most of those were relaxed by a learned potential and then loosely by DFT, which in a few left the potential's cell as it was.", "In our tests the cohesive energies of 22 transition metals missed by 0.4 eV per atom on average, and a compound carries its elements' errors in proportion.", "The states at the Fermi level are averaged over about 0.1 eV.", "A label such as Ca1 counts that element's sites, in the structure's order.", "The formation energy is relative to fcc Ca, double hcp La and fcc Pt.", "Our list of phases has no other structure of this formula, so none was compared."], "structure": {"cell": {"a": 4.961, "b": 14.847, "c": 7.005}, "sites": [["Ca", "2a", 0, 0, 0], ["Ca", "4i", 0, 0.333, 0], ["Ca", "4j", 0, 0.3288, 0.5], ["La", "2d", 0, 0, 0.5], ["Pt", "4l", 0, 0.5, 0.2509], ["Pt", "8n", 0, 0.1651, 0.2476]], "relaxed_in": "r²SCAN", "before_relaxation": {"source": "a calculated one from the Alexandria database", "space_group": "Cmmm", "cell": {"a": 4.98, "b": 14.882, "c": 7.108}, "sites": [["Ca", "2a", 0, 0, 0], ["Ca", "4i", 0, 0.3331, 0], ["Ca", "4j", 0, 0.3289, 0.5], ["La", "2d", 0, 0, 0.5], ["Pt", "4l", 0, 0.5, 0.2533], ["Pt", "8n", 0, 0.1646, 0.2487]]}}, "values": {"formation_energy_eV_per_atom": -0.995, "energy_above_hull_meV_per_atom": 35, "cohesive_energy_eV_per_atom": 5.03, "band_gap_eV": 0.0, "states_at_fermi_level_per_eV_per_atom": 0.21, "unenhanced_sommerfeld_coefficient_mJ_per_K2_per_mol_of_atoms": 0.49, "density_g_per_cm3": 9.72, "volume_Å3_per_atom": 21.5, "magnetic_order": "none", "formation_energy_with_spin_orbit_eV_per_atom": -0.931, "band_gap_with_spin_orbit_eV": 0.0, "states_at_fermi_level_with_spin_orbit_per_eV_per_atom": 0.25, "dimensions_of_bonding": 3, "is_polar": false, "nearest_neighbours_Å": {"Ca–Pt": 3.0, "La–Pt": 3.02}, "neighbours": {"Ca1": "8 Pt (4 at 3.00 and 4 at 3.04 Å), 2 La at 3.50 Å and 4 Ca at 3.51 Å", "Ca2": "8 Pt (4 at 3.03 and 4 at 3.04 Å) and 6 Ca (4 at 3.50 and 2 at 3.51 Å)", "Ca3": "8 Pt (2 at 3.01, 4 at 3.05 and 2 at 3.08 Å), 4 Ca (2 at 3.41 and 2 at 3.50 Å) and 2 La at 3.55 Å", "La": "8 Pt (4 at 3.02 and 4 at 3.03 Å) and 6 Ca (2 at 3.50 and 4 at 3.55 Å)", "Pt1": "2 La at 3.03 Å, 6 Ca (4 at 3.04 and 2 at 3.08 Å) and 6 Pt (5 at 3.49 and 1 at 3.52 Å)", "Pt2": "7 Ca at 3.00 to 3.05 Å, 1 La at 3.02 Å and 6 Pt (1 at 3.47, 2 at 3.49 and 3 at 3.54 Å)"}, "lowest_mixture_of_other_formulas": [{"formula": "CaPt", "space_group": "P6_3/mmc", "share_of_atoms": 0.667, "formation_energy_eV_per_atom": -0.971, "structure_is_by_analogy": true}, {"formula": "CaLaPt2", "space_group": "Amm2", "share_of_atoms": 0.333, "formation_energy_eV_per_atom": -1.148, "structure_is_from": "Alexandria"}], "energy_above_that_mixture_meV_per_atom": 35}, "notes_on_the_results": {"notes": ["The relaxed crystal is itself among the listed phases, one from Alexandria.", "No lower state came from starting with parallel spins."]}, "run_times": {"relaxation_and_ground_state": ["The learned potential PET-MAD, first guess at the structure, which DFT may not use (12 atoms): 19 s on 4 vCPUs (AMD EPYC).", "Our DFT code, r²SCAN single point, 4 runs (12 atoms): from 11 s (144 k-points, light settings) to 21 s (144 k-points, spin-polarised, light settings) on 4 vCPUs (AMD EPYC), summing to 73 s.", "Our DFT code, r²SCAN single point (12 atoms, 360 k-points): 11 s on 16 vCPUs (AMD EPYC).", "Our DFT code, r²SCAN relaxation (12 atoms, 144 k-points, 4 steps): 8 s on 16 vCPUs (AMD EPYC).", "Our DFT code, r²SCAN single point with band energies (12 atoms, 200 k-points, bands at 190 k-points): 15 s on 16 vCPUs (AMD EPYC).", "Our DFT code, r²SCAN single point with density of states (12 atoms, 72 k-points, 576-point k-mesh for the density of states): 15 s on 16 vCPUs (AMD EPYC).", "Our DFT code, r²SCAN+SOC single point with density of states (12 atoms, 72 k-points, 576-point k-mesh for the density of states): 40 s on 16 vCPUs (AMD EPYC).", "Together these used 30 vCPU-minutes."]}}